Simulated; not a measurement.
{"formula": "ZrCo3B2", "space_group": "R-3m", "property": "vacancy", "of": {"defect": "B vacancy", "charge": 0}, "method": {"name": "r²SCAN supercell, relaxed in a fixed cell", "program": "dft", "known_error": "In 25 pure metals the vacancy's energy was 0.3 eV from the measured one on average and up to 1.1 eV off; no alloy or metallic compound was checked, and of magnetic compounds only two oxides, whose O vacancies were 0.3 and 0.9 eV too high."}, "notes": ["It is in a supercell of 108 atoms that repeats every 10.1 Å.", "In the compound the chemical potential of B is at most its element's, and wherever it is lower, the vacancy costs less by as much.", "The remaining notes are on the crystal's structure and ground state.", "A measured crystal that otherwise matches it is reported with a distortion to a lower symmetry, which the calculated one lacks.", "r²SCAN puts the magnetic metals Cr, Fe and Co too low in energy beside many of their compounds, so one that has been made can seem unstable, most of all where that element is among its competing phases."], "caution": "Some of these results are doubtful; see the notes after them.", "structure": {"cell": {"a": 8.343, "c": 8.998}, "sites": [["Zr", "3a", 0, 0, 0], ["Zr", "6c", 0, 0, 0.3298], ["Co", "9d", 0.5, 0, 0.5], ["Co", "18h", 0.1659, 0.8341, 0.5274], ["B", "18f", 0.3746, 0, 0]], "relaxed_in": "r²SCAN", "starting_structure": "a measured one from the Crystallography Open Database"}, "values": {"formation_energy_with_its_atom_put_in_its_element_eV": 2.37, "the_same_with_no_atom_moved_eV": 2.76, "element_as": "α-rhombohedral B (space group R-3m)", "change_of_net_moment_muB": null}, "ground_state": {"method": "r²SCAN", "program": "dft", "energy_above_hull_meV_per_atom": 47, "magnetic_order": "none"}, "notes_on_the_results": {"notes": ["Relaxing moves the nearest atoms: 6 Co by between 0.14 Å inwards and 0.07 Å outwards; 1 B by 0.23 Å outwards.", "Some of its spins oppose each other, with up to 0.8 μB on one atom.", "A learned potential (PET-OMat) gave DFT its first guess, and found no other low minimum by pushing the atoms around this vacancy.", "It came out with a moment of 0.5 μB, which isn't settled, since r²SCAN gives false moments to some non-magnetic metals.", "The remaining notes are on the crystal's structure and ground state.", "The crystal's relaxation began in space group R-3 with 18 atoms in the primitive cell, and ended within 0.03 Å of the higher symmetry of space group R-3m."]}, "run_times": {"this_property": ["The learned potential PET-OMat, relaxations of a supercell with a vacancy (107 atoms, 1 defect position): 40 s on 16 vCPUs (AMD EPYC).", "r²SCAN relaxation in a fixed cell, 3 runs (18 k-points): from 3.5 min (107 atoms, 5 steps) to 6.6 min (107 atoms, spin-polarised, 6 steps) on 16 vCPUs, summing to 14 min.", "r²SCAN single point, 4 runs: from 1.9 min (18 atoms, 840 k-points) to 22 min (107 atoms, 18 k-points, spin-polarised) on 16 vCPUs (Intel Xeon), summing to 49 min.", "r²SCAN single point (18 atoms, 108 k-points): 33 s on 4 vCPUs (Intel Xeon).", "r²SCAN single point (107 atoms, 140 k-points, spin-polarised): 31 min on 32 vCPUs (Intel Xeon).", "Together these used 33 vCPU-hours.", "Its runs, timed or not, include those on the perfect crystal, but not any shared ones behind its element's energy."]}}